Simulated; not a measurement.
{"formula": "K3TlTh2S6", "space_group": "C2/m", "property": "effective masses", "method": {"name": "r²SCAN+rVV10 without spin–orbit coupling or phonons, as the bare bands' conductivity masses, averaged over each edge's carriers at 300 K", "program": "The DFT code and BoltzTraP2 26.3.1", "known_error": "We have no test on the bands of thorium, whose masses depend strongly on the functional."}, "notes": ["A carrier's mass is the harmonic mean over directions.", "The distance to the next band is the least at one k-point, among the states within 0.1 eV of the edge.", "Values are capped at 50 mₑ. A heavier mass is only rough, and the interpolation's noise can make it far too light.", "In reality an actinide's 5f bands are much changed by spin–orbit coupling and by correlation, which are left out, so the figures for any edge that is made of them are only a rough guide.", "Coordinates of k are in the reciprocal axes of the conventional cell.", "The remaining notes are on the crystal's structure and ground state.", "The gap in r²SCAN+rVV10 is typically 20 to 30% too narrow, by our tests."], "structure": {"cell": {"a": 18.837, "b": 4.23, "c": 8.894, "beta": 103.03}, "sites": [["K", "2a", 0, 0, 0], ["K", "4i", 0.3482, 0, 0.6636], ["Tl", "2c", 0, 0, 0.5], ["Th", "4i", 0.3344, 0, 0.1702], ["S", "4i", 0.1761, 0, 0.63], ["S", "4i", 0.1769, 0, 0.0549], ["S", "4i", 0.4772, 0, 0.234]], "relaxed_in": "r²SCAN+rVV10", "starting_structure": "a calculated one from the Alexandria database"}, "values": {"electron_mass_mₑ": 1.0, "electron_masses_by_direction_mₑ": {"along b": 0.68, "along c": 0.71, "normal to the bc plane": "over 50"}, "electron_density_of_states_mass_mₑ": 1.8, "effective_density_of_conduction_states_at_300_K_per_cm3": 6.1e+19, "conduction_bottom_at": "zone-boundary point k = (1, 0, 0)", "distance_to_the_next_conduction_band_eV": 0.33, "hole_mass_mₑ": 1.5, "hole_masses_by_direction_mₑ": {"at 5° from c": 0.81, "along b": 1.4, "at 5° from the normal to the bc plane": 11}, "hole_density_of_states_mass_mₑ": 1.7, "effective_density_of_valence_states_at_300_K_per_cm3": 5.7e+19, "valence_top_at": "zone-boundary point k = (0, 0, 0.5)", "distance_to_the_next_valence_band_eV": 0.71}, "ground_state": {"method": "r²SCAN+rVV10", "program": "dft", "energy_above_hull_meV_per_atom": 45, "magnetic_order": "none"}, "notes_on_the_results": {"notes": ["Electrons, whose edge lies at the zone-boundary point k = (1, 0, 0): 0.68 mₑ along b, 0.71 along c and 80 normal to the bc plane, with a harmonic mean of 1.04. Their density-of-states mass, with all bands and valleys, is 1.81 mₑ. At the edge's own wavevector, the next band lies 0.44 eV higher. Among the states within 0.1 eV of the edge, that vertical distance falls to about 0.33 eV."]}, "run_times": {"this_property": ["r²SCAN+rVV10 single point with band energies, 5 runs (12 atoms, 36 k-points): from 8 s (bands at 50 k-points) to 17 s (bands at 320 k-points) on 16 vCPUs (Intel Xeon), summing to 67 s.", "BoltzTraP2, band interpolation and Boltzmann transport (12 atoms, 3 bands, 465 irreducible k-points): 3 s on 4 vCPUs (AMD EPYC).", "Together these used 18 vCPU-minutes."]}}